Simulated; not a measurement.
{"formula": "Ba2MgSi2O7", "space_group": "P-42_1m", "property": "vacancy", "of": {"defect": "Ba vacancy", "charge": 0}, "method": {"name": "r²SCAN supercell, relaxed in a fixed cell", "program": "dft", "known_error": "In 25 pure metals the vacancy's energy was 0.3 eV from the measured one on average and up to 1.1 eV off, and five vacancies other than O's in compounds with a gap were 0.2 to 1.1 eV too low; no alloy or metallic compound was checked, and of magnetic compounds only two oxides, whose O vacancies were 0.3 and 0.9 eV too high."}, "notes": ["It is in a supercell of 96 atoms that repeats every 11.6 Å.", "In the compound the chemical potential of Ba is at most its element's, and wherever it is lower, the vacancy costs less by as much.", "Only the neutral defect was calculated, though in a crystal with a gap a charged one may cost less.", "The remaining notes are on the crystal's structure and ground state.", "The gap in r²SCAN is typically 20 to 30% too narrow, by our tests."], "caution": "Some of these results are doubtful; see the notes after them.", "values": {"formation_energy_with_its_atom_put_in_its_element_eV": 10.98, "the_same_with_no_atom_moved_eV": 11.53, "element_as": "bcc Ba (space group Im-3m)", "change_of_net_moment_muB": 2.0}, "structure": {"cell": {"a": 8.214, "c": 5.424}, "sites": [["Ba", "4e", 0.1648, 0.6648, 0.4899], ["Mg", "2a", 0, 0, 0], ["Si", "4e", 0.3629, 0.8629, 0.0448], ["O", "2c", 0, 0.5, 0.8616], ["O", "4e", 0.3593, 0.8593, 0.7487], ["O", "8f", 0.0778, 0.1944, 0.8226]], "relaxed_in": "r²SCAN", "starting_structure": "a calculated one from the Materials Project"}, "ground_state": {"method": "r²SCAN", "program": "dft", "energy_above_hull_meV_per_atom": 0, "magnetic_order": "none"}, "notes_on_the_results": {"notes": ["Relaxing moves the nearest atoms: 8 O by between 0.01 Å inwards and 0.32 Å outwards.", "The crystal's gap in r²SCAN is 5.20 eV, and the vacancy leaves 2.0 empty states about 0.2 eV above the valence band. Its filled levels lie up to about 0.1 eV above the valence band.", "Many real oxides, nitrides and halides trap a hole on one or two anions beside a cation's vacancy, and a functional without exact exchange tends to spread it. So such a vacancy's empty levels may lie much deeper in the gap, and nothing here shows that it is a shallow acceptor.", "A learned potential (PET-OMat) gave DFT its first guess, and found no other low minimum by pushing the atoms around this vacancy. From the undistorted crystal, DFT reached the same energy. Four further starting structures for DFT had a new bond between two of the vacancy's anions. Those gave no clearly lower form. Also relaxed: the same site from a starting structure with bonded anions, 0.48 eV higher (its largest move is O's 2.06 Å, its shortest new contact is O–O at 1.49 Å and its highest filled level lies about 0.4 eV above the valence band); the same site from a starting structure with bonded anions, 0.76 eV higher (its largest move is O's 0.92 Å, its shortest new contact is O–O at 1.49 Å and its highest filled level lies about 0.6 eV above the valence band); the same site from a starting structure with bonded anions, 2.60 eV higher (its largest move is O's 1.17 Å, its shortest new contact is O–O at 1.57 Å and its highest filled level lies about 0.6 eV above the valence band)."]}, "run_times": {"this_property": ["The learned potential PET-OMat, relaxations of a supercell with a vacancy (95 atoms, 1 defect position): 1.8 min on 16 vCPUs (Intel Xeon).", "r²SCAN relaxation in a fixed cell, 10 runs (9 k-points): from 25 s (96 atoms, 5 steps) to 91 s (95 atoms, 14 steps) on 16 vCPUs (AMD EPYC), summing to 9.9 min.", "r²SCAN single point, 20 runs (95 atoms, spin-polarised): from 30 s to 2.6 min (both of those: 9 k-points) on 16 vCPUs, summing to 22 min.", "r²SCAN single point, 2 runs (24 atoms): 9 s (36 k-points) and 16 s (64 k-points) on 4 vCPUs.", "Together these used 9.1 vCPU-hours.", "Its runs, timed or not, include those on the perfect crystal, but not any shared ones behind its element's energy."]}}